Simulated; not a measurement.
{"formula": "MgPdCuIn", "space_group": "F-43m", "property": "orbital make-up of the electronic states", "method": {"name": "r²SCAN, with Löwdin's projections of the states", "program": "our DFT code", "known_error": "In our tests on 61 crystals, our DFT code and VASP agreed within 0.05 eV on a centre and 1 point on a share nine times in ten, but another choice of orbitals often changes a share by 10 to 60% of itself, and typically moves a centre by 0.1 eV, or by 0.3 for an early metal's d and 0.7 for a metal's p."}, "notes": ["Our DFT code projects the states on free atoms' orbitals, made orthogonal by Löwdin's method, and our own script averages over energy, so counts and shares are approximate.", "A shell's centre is the mean energy of the middle 80% of its filled states, over all its element's atoms, and its marks are the means around their 10% and 90% points. Its count includes its share of the bonds, so a formally empty shell has one too.", "Energies are from the Fermi level, and states are counted down to −12 eV, or −17 for In 5s and In 5p. A shell may have gaps between its marks, so its centre is a mean and needn't be a level. Weight in a distant band can pull a mark far out, and the centre too.", "Densities of states are of both spins, and are converged to about 5%, except beside narrow peaks and in dips. Those at the Fermi level are averaged over about 0.1 eV, so beside a steep edge they take in its tail.", "The rest of the states lies in shells that aren't named, such as most elements' outer s, or in no orbital, as between the atoms. Most metals' empty p shells aren't projected on, so their neighbours' counts and shares take in part of that weight.", "These states are calculated without spin–orbit coupling, which would split In 5p."], "values": {"filled_shells": {"Pd 4d": {"electrons_per_atom": 9.5, "centre_eV": -3.34, "lower_mark_eV": -4.6, "upper_mark_eV": -2.1}, "Cu 3d": {"electrons_per_atom": 9.8, "centre_eV": -3.21, "lower_mark_eV": -4.0, "upper_mark_eV": -2.5}, "In 5s": {"electrons_per_atom": 1.3, "centre_eV": -6.38, "lower_mark_eV": -8.4, "upper_mark_eV": -1.6}, "In 5p": {"electrons_per_atom": 2.9, "centre_eV": -3.2, "lower_mark_eV": -6.0, "upper_mark_eV": -0.5}}, "states_at_the_fermi_level_per_eV_per_atom": 0.29, "mean_states_per_eV_per_atom_in_ranges_from_the_fermi_level": {"−1.5 to 0 eV": 0.38, "−0.3 to 0 eV": 0.3, "0 to 0.3 eV": 0.27, "0 to 1.5 eV": 0.23}, "shares_at_the_fermi_level_percent": {"In 5p": 46, "Pd 4d": 16, "In 5s": 7, "Cu 3d": 6, "the rest": 25}, "states_at_the_fermi_level_per_eV_per_atom_of_its_element": {"Pd 4d": 0.19, "Cu 3d": 0.073, "In 5s": 0.079, "In 5p": 0.52}}, "structure": {"cell": {"a": 6.373}, "sites": [["Mg", "4a", 0, 0, 0], ["Pd", "4c", 0.25, 0.25, 0.25], ["Cu", "4d", 0.75, 0.75, 0.75], ["In", "4b", 0.5, 0.5, 0.5]], "relaxed_in": "r²SCAN", "starting_structure": "a calculated one from the Open Quantum Materials Database"}, "ground_state": {"method": "r²SCAN", "program": "our DFT code", "energy_above_hull_meV_per_atom": 32, "magnetic_order": "none"}, "notes_on_the_results": {"notes": ["Within 1.5 eV of the Fermi level the density of states, per eV and atom and averaged over about 0.1 eV, is highest (0.51) at −1.45 eV. It stays above half of that from −1.78 to +0.42 eV, which reaches beyond those 1.5 eV. Within 1.5 eV of the Fermi level it is lowest (0.18) at +1.45 eV."]}, "run_times": {"this_property": ["Our DFT code, r²SCAN single point with density of states (4 atoms, 10×10×10 k-mesh, 18×18×18 k-mesh for the density of states): 20 s on 4 vCPUs (AMD EPYC)."]}}